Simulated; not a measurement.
{"formula": "VPt2", "space_group": "Cmcm", "property": "magnetic ground state among collinear orders", "method": {"name": "r²SCAN", "program": "dft", "known_error": "On metals of V to Ni other than oxides and halides in our tests, it told rightly whether a magnet has a net moment or is an antiferromagnet in 82 of 96, made strong magnets' net moments 14% too large on average, and gave moments to 13 of 22 that have no magnetic order. Its competing phases and elements may have used any of our builds. Put on one zero, their energies agreed within 0.13 meV per atom in nine of ten, but about one magnetic run in fifty ended in another state."}, "notes": ["The moments are spins alone, and a site's is that within a sphere whose radius is about 0.4 of its atom's shortest bond.", "The values with spin–orbit coupling rest on a further run, with no atom moved and the spins started along c. All the others leave it out.", "Plain r²SCAN's moments in the antiferromagnetic metals that we tested were about right where the measured ones are large, but 1 to 2 μB too high where those are about 2 μB or less. Plain r²SCAN also gives moments, small or large, to many metals that have no magnetic order."], "caution": "Some of these results are doubtful; see the notes after them.", "values": {"magnetic_order": "antiferromagnetic", "kind_of_order_is_decided_in_this_method": true, "net_moment_μB_per_formula_unit": 0.0, "site_moments_μB": {"V": [0.91, -0.91]}, "with_spin_orbit": {"sizes_of_spin_moments_μB": {"V": 0.89}}, "without_it_on_the_same_k_points": {"sizes_of_spin_moments_μB": {"V": 0.91}}, "list_of_orders": [{"order": "spins opposed in none of the V–V pairs at 2.89 Å, all at 3.66 Å, 2/3 at 4.72 Å and half at 4.75 Å", "energy_meV_per_magnetic_atom": -16.0}, {"order": "the ground state's order (spins opposed in none of the V–V pairs at 2.89 Å, none at 3.66 Å, 2/3 at 4.72 Å and all at 4.75 Å)", "energy_meV_per_magnetic_atom": -15.9}, {"order": "parallel spins (0.6 μB on V)", "energy_meV_per_magnetic_atom": 0}, {"order": "spins opposed in half of the V–V pairs at 2.89 Å, half at 3.66 Å, 1/3 at 4.72 Å and all at 4.75 Å", "energy_meV_per_magnetic_atom": 2.7}, {"order": "spins opposed in all of the V–V pairs at 2.89 Å, all at 3.66 Å, 2/3 at 4.72 Å and none at 4.75 Å", "energy_meV_per_magnetic_atom": 53}]}, "structure": {"cell": {"a": 8.261, "b": 4.723, "c": 4.485}, "sites": [["V", "4c", 0, 0.1916, 0.25], ["Pt", "8g", 0.1632, 0.6798, 0.25]], "relaxed_in": "r²SCAN", "starting_structure": "a calculated one from the Alexandria database"}, "ground_state": {"method": "r²SCAN", "program": "dft", "energy_above_hull_meV_per_atom": 45}, "notes_on_the_results": {"notes": ["By their coarse meshes of k-points, the list's energies can be several meV off.", "The crystal lies 45 meV per atom above another structure of this formula, a measured one (COD 1538092) in space group Immm.", "Spins are parallel out to 4.48 Å, and opposed in 2/3 of the V–V pairs at 4.73 Å and in all at 4.76 Å. The spins form alternating (100) layers, 4.1 Å apart.", "This is the lowest state found from ten collinear starts. The list's distances and energies, per V, are from rougher runs with fewer k-points, on the structure relaxed from parallel spins. With the two compared states relaxed and with the full k-points, this state lies 18.9 meV per V below parallel spins. The order that is lowest in the list has no final run to set against this one, so the pattern of the opposed spins is in doubt. The list leaves out further states, from +4.4 up."]}}